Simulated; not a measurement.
{"formula": "AgCu2AsS4", "space_group": "I-42m", "property": "point defect", "of": {"defect": "Cu vacancy"}, "method": {"name": "r²SCAN supercell at one k-point, searched from several starting structures in PBEsol, corrected for its size, and set against HSE06's band edges", "program": "VASP 6.6.1, with our DFT code for the band edges and the permittivity, and pydefect 0.10.1 for the correction", "known_error": "This sort of defect wasn't checked systematically, but donors' levels deeper than 0.1 eV were 0.4 eV from measured ones on average, and anion vacancies' 0.6 eV; formation energies were 0.5 eV off for Schottky and Frenkel pairs, nearly all in halides, and a like calculation of neutral oxygen vacancies was 0.8 eV off."}, "notes": ["The remaining notes are on the crystal's structure and ground state.", "r²SCAN puts Cu's and Ag's filled d levels too high, so such a compound's gap is typically 0.6 to 1.1 eV too narrow, and can close."], "caution": "Some of these results are doubtful; see the notes after them.", "values": {"host_band_gap_eV": 1.2, "stable_charges": [0, -1], "transition_levels": [{"charges": "0/-1", "above_valence_band_eV": 0.04, "below_conduction_band_eV": 1.16, "kind": "shallow acceptor"}], "formation_energy_with_fermi_level_at_valence_band_top_eV": {"0": 0.56, "-1": 0.6}, "formation_energy_with_fermi_level_in_mid_gap_eV": 0.01, "growth_for_these_energies": {"favours_the_defect": "most", "chemical_potentials_from_elements_at_0_K_eV": {"Cu": -0.66}, "in_equilibrium_with": ["the phases into which the crystal would decompose, in its place", "solid AgS₂ (structure by analogy)", "solid Ag₇AsS₆ from the Materials Project", "solid Ag₃AsS₄ from the Materials Project", "solid Cu₉As₄S₁₂ (structure by analogy)"]}}, "structure": {"cell": {"a": 5.53, "c": 10.172}, "sites": [["Ag", "2a", 0, 0, 0], ["Cu", "4d", 0, 0.5, 0.25], ["As", "2b", 0, 0, 0.5], ["S", "8i", 0.2265, 0.2265, 0.3661]], "relaxed_in": "r²SCAN", "starting_structure": "a calculated one from the Alexandria database"}, "ground_state": {"method": "r²SCAN", "program": "our DFT code", "energy_above_hull_meV_per_atom": 21, "magnetic_order": "none"}, "notes_on_the_results": {"notes": ["Charges from +1 to −1 were calculated, in a supercell of 48 atoms whose images lie 10.1 Å apart. There, at one mean-value k-point, away from Γ, VASP relaxed six defect structures with PBEsol, and then, with r²SCAN, the best at each charge that the defect held. A relaxation stops, often at its first step in the second functional, once it is predicted to gain under 4 meV more in the first or 8 meV in the second, and that gain is counted. One that runs out of steps may have up to 50 meV left. The size correction (after Kumagai and Oba) uses a static permittivity of 12.1 to 13.4 by axis, from our DFT code's perturbation theory with r²SCAN. That functional gives this crystal a direct gap of only 0.41 eV, so the permittivity is a rough one, from a coarse k-mesh that avoids the points of high symmetry.", "Aligned by the mean electrostatic potential, HSE06's valence-band top lies 0.59 eV below r²SCAN's, and its conduction-band bottom 0.19 eV above r²SCAN's, whose gap is 0.42 eV with the supercell's settings. Unless it is said below, a deep level stays put while those edges move, so its depth changes by that edge's shift.", "The level (0/−1) is shallow: no deeper state of its hole was found by a search that began in PBEsol, and a hydrogen-like model with a calculated band mass of 0.47 free-electron masses binds it by roughly 0.04 eV.", "At a charge of −1, its 4 nearest S (at first 2.29 Å away) move about 0.05 Å inwards.", "These energies put the crystal 21 meV per atom above its competing phases of other formulas, which is within the functional's error, so it is taken as level with them, which narrows the chemical potentials' range or fixes them.", "With the Fermi level less than 0.59 eV below the conduction-band bottom its energy is below zero, so it would form until it had pushed the Fermi level back."]}, "run_times": {"this_property": ["Our DFT code, r²SCAN single point (8 atoms, 75 k-points): 4 s on 4 vCPUs (AMD EPYC 9R45).", "Our DFT code, HSE06 single point with band energies (8 atoms, 5×5×5 k-mesh, bands at 1 k-point): 59 s on 16 vCPUs (AMD EPYC).", "Our DFT code, r²SCAN single point with band energies (8 atoms, 147 k-points, bands at 4 k-points): 10 s on 4 vCPUs (AMD EPYC).", "Our DFT code, r²SCAN DFPT permittivity and Born charges with their ground state (8 atoms, 75 k-points): 13 min on 4 vCPUs (Intel Xeon Platinum 8488C).", "Our DFT code, r²SCAN DFPT Γ-point phonons with their ground state (8 atoms, 75 k-points): 22 min on 4 vCPUs (Intel Xeon 6975P-C).", "pydefect, finite-size charge corrections, 5 runs: 2 s each on 4 vCPUs (Intel Xeon), summing to 10 s.", "Its runs, timed or not, include those on the perfect crystal, and any on an element, but not those behind its hull of competing phases."]}}